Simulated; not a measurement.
{"formula": "Tl2CeP2S7", "space_group": "P2_1/c", "property": "relaxed structure and ground state", "method": {"name": "PBE", "program": "VASP 6.6.1", "in_general": "The crystal is relaxed with density functional theory in VASP, a plane-wave PAW code, using PBE, a GGA functional, with spin. DFT starts from a learned potential's guess (PET-MAD or PET-OMat) where that lies near the starting structure, and from the starting structure too where the guess goes far. A few collinear magnetic orders are tried wherever a moment survives, and the relaxation keeps the starting symmetry unless such an order lowers it. All this is at 0 K, for perfectly ordered crystals, without zero-point energy, spin–orbit coupling, a Hubbard U or long-range dispersion forces. VASP gives the energies, forces and stresses, and our own optimiser moves the atoms and the cell, with the stress corrected for the finite cutoff.", "caveats": ["Spin–orbit coupling, which is left out, may narrow or close this gap. In our tests on 202 insulators with thallium, pooled over methods from PBE and r²SCAN to hybrids and G₀W₀, it took 0.15 eV off the gap in the median, and up to 1.0."]}, "notes": ["Ce's 4f electrons are in the valence. Functionals often place such levels poorly, and we haven't tested PBE on them."], "caution": "Some of these results are doubtful; see the notes after them.", "values": {"volume_Å3_per_atom": 28.12, "density_g_per_cm3": 4.11, "formation_energy_eV_per_atom": -0.752, "band_gap_eV": 0.24, "least_direct_gap_eV": 0.27, "magnetic_order": "ferromagnetic", "net_spin_moment_μB_per_formula_unit": 1.0, "largest_atomic_spin_moment_μB": 0.95}, "structure": {"cell": {"a": 9.821, "b": 6.782, "c": 21.583, "beta": 110.12}, "sites": [["Tl", "4e", 0.2094, 0.016, 0.3276], ["Tl", "4e", 0.2305, 0.5209, 0.4964], ["Ce", "4e", 0.3389, 0.0291, 0.6581], ["P", "4e", 0.0184, 0.0009, 0.4515], ["P", "4e", 0.4484, 0.5103, 0.3339], ["S", "4e", 0.0744, 0.2528, 0.5957], ["S", "4e", 0.0924, 0.7376, 0.0998], ["S", "4e", 0.2401, 0.0027, 0.7693], ["S", "4e", 0.2363, 0.0133, 0.4762], ["S", "4e", 0.412, 0.0572, 0.2182], ["S", "4e", 0.4788, 0.7433, 0.3984], ["S", "4e", 0.4984, 0.2428, 0.8906]], "relaxed_in": "PBE", "starting_structure": "a measured one from the Crystallography Open Database", "before_relaxation": {"space_group": "P2_1/c", "cell": {"a": 9.27, "b": 6.675, "c": 20.486, "beta": 108.41}, "sites": [["Tl", "4e", 0.1752, 0.008, 0.313], ["Tl", "4e", 0.2458, 0.5123, 0.4899], ["Ce", "4e", 0.3383, 0.0226, 0.6518], ["P", "4e", 0.0329, 0.0063, 0.4533], ["P", "4e", 0.4324, 0.5118, 0.3349], ["S", "4e", 0.0519, 0.2447, 0.6005], ["S", "4e", 0.0733, 0.7485, 0.0998], ["S", "4e", 0.2194, 0.0004, 0.7659], ["S", "4e", 0.2609, 0.0204, 0.4885], ["S", "4e", 0.4106, 0.0529, 0.2159], ["S", "4e", 0.4497, 0.7477, 0.3991], ["S", "4e", 0.4736, 0.238, 0.8943]]}}, "measured": ["Measured at 175 K: a = 9.270 Å, b = 6.675 Å, c = 20.486 Å and β = 108.41° (McGuire et al., Chemistry of Materials, 2005; COD 4000520). The relaxed volume is 12.2% larger. In the measured cell, the relaxed fractional coordinates put the farthest atom 0.36 Å from its measured place."], "notes_on_the_results": {"notes": ["Relaxed Tl₂CeP₂S₇: space group P2_1/c, 48 atoms in the primitive cell, 28.12 Å³ per atom, 4.11 g/cm³", "Neighbours: Tl1 has 5 S (3 at 3.13 to 3.16 and 2 at 3.55 to 3.58 Å) [1 more S at 3.78 Å]. Tl2 has 8 S at 3.29 to 3.68 Å [1 more S at 4.03 Å]. Ce has 8 S (7 at 2.89 to 3.07 and 1 at 3.70 Å) [1 more S at 4.17 Å]. P1 has 3 S (1 at 2.02, 1 at 2.04 and 1 at 2.05 Å) and 1 P at 2.25 Å. P2 has 4 S (1 at 2.04, 1 at 2.06 and 2 at 2.07 Å). S1, S2, S6 and S7 have 1 P at 2.04 to 2.07 Å, 1 Ce at 2.91 to 2.94 Å and 2 Tl at 3.15 to 3.68 Å. S3 has 1 P at 2.04 Å, 1 Ce at 2.89 Å and 1 Tl at 3.55 Å. S4 has 1 P at 2.02 Å, 3 Tl (1 at 3.13, 1 at 3.37 and 1 at 3.47 Å) and 1 Ce at 3.70 Å. S5 has 1 P at 2.07 Å, 2 Ce at 2.99 and 3.07 Å and 1 Tl at 3.58 Å. The shortest Ce–P distance is 3.50 Å and Tl–P 3.76 Å.", "Formation energy: −0.752 eV per atom, from hcp Tl (space group P6_3/mmc), fcc Ce (space group Fm-3m), black P (space group Cmce; measured enthalpies usually start from red P or else from white P, which lies higher) and orthorhombic S₈ (space group Fddd).", "Magnetism: undecided, since a doubled cell would be over our limit of 80 atoms, and so no order that alternates from cell to cell was tried. The results here are for the lowest order that was found without doubling the cell, which is ferromagnetic, with a net moment of 1.00 μB per formula unit (μ₀M = 0.035 T). There too, the lowest states are too close to rank with confidence. The moments within atomic spheres, whose radii are about 0.4 of each atom's shortest bond and so grow with it, are Ce 0.95 μB.", "This is the lowest state found from four collinear starts. On the structure relaxed from parallel spins, rougher runs with fewer k-points give the states these energies in meV per Ce, by the share of Ce–Ce pairs that are opposed: none at 5.35 Å and all at 7.72 Å, 0.0; parallel, 0; all at 5.35 Å and all at 7.72 Å, +0.2; no moments, +278. With each relaxed and with the full k-points, the best other state lies within 0.1 meV per Ce of it.", "Band gap (PBE): 0.24 eV, indirect, from a point near k = (0, 0.37, 0) to the zone-boundary point k = (0.5, 0, 0). Both edges belong to the majority spin. The least direct gap within one spin is 0.27 eV, at the zone-boundary point k = (0.5, 0, 0). Spin–orbit coupling, which is left out, may narrow or close this gap. In our tests on 202 insulators with thallium, pooled over methods from PBE and r²SCAN to hybrids and G₀W₀, it took 0.15 eV off the gap in the median, and up to 1.0. Here k is in the reciprocal axes of the conventional cell."]}, "run_times": {"this_calculation": ["The learned potential PET-MAD, first guess at the structure, which DFT may not use (48 atoms): 18 s on 4 vCPUs (AMD EPYC).", "VASP, PBE single point, 6 runs (48 atoms): from 4.3 min (8 k-points, light settings) to 55 min (32 k-points, spin-polarised) on 32 vCPUs, summing to 1.8 h.", "The learned potential PET-OMat, finite-difference Hessian to precondition DFT's relaxation, 3 runs (48 atoms): 17 to 20 s each on 4 vCPUs (AMD EPYC), summing to 57 s.", "VASP, PBE relaxation, 3 runs (48 atoms, spin-polarised): from 97 min (18 k-points, 3 steps) to 4.1 h (8 k-points, 11 steps) on 32 vCPUs, summing to 7.3 h.", "VASP, PBE single point with band energies (48 atoms, 18 k-points, bands at 99 k-points, spin-polarised): 2.0 h on 32 vCPUs (AMD EPYC).", "Together these used 357 vCPU-hours."]}}